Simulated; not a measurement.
{"formula": "MoO(SO4)", "space_group": "P-1", "property": "refractive index and optical absorption", "method": {"name": "r²SCAN+U by independent particles, moved to HSE06's gap, without excitons, local fields, phonons or spin–orbit coupling", "program": "dft", "known_error": "We have no test on magnets, and in our tests on 54 other crystals with direct gaps over 1.2 eV, it missed the refractive index measured below the gap by 3% on average."}, "notes": ["Those differ slightly, which adds to the error of any difference between the runs, and can by itself fail a check.", "In a magnet one shift for all transitions is crude, and those within an ion's own shell, which colour many such crystals, are missing.", "The onsets share the error of HSE06's gap. In our one test on a magnet of a 4d or 5d metal HSE06's gap was about 2 eV wider than the measured one, and in 44 magnetic insulators of 3d metals it missed by 0.7 eV on average.", "The remaining notes are on the crystal's structure and ground state.", "The gap in r²SCAN+U may be too narrow, but a U on Mo or W can also open a gap in a crystal that is really a metal.", "r²SCAN+U can choose the wrong magnetic order, or give one to a crystal that really has none."], "caution": "Some of these results are doubtful; see the notes after them.", "structure": {"cell": {"a": 5.181, "b": 5.268, "c": 7.367, "alpha": 110.07, "beta": 108.97, "gamma": 92.44}, "sites": [["Mo", "1a", 0, 0, 0], ["Mo", "1g", 0, 0.5, 0.5], ["S", "2i", 0.396, 0.1415, 0.7522], ["O", "2i", 0.0645, 0.2954, 0.236], ["O", "2i", 0.2946, 0.1865, 0.9258], ["O", "2i", 0.2767, 0.8687, 0.5865], ["O", "2i", 0.2987, 0.8258, 0.164], ["O", "2i", 0.3351, 0.3565, 0.6688]], "relaxed_in": "r²SCAN+U (U = 2.7 eV on Mo)", "starting_structure": "a calculated one from the Alexandria database"}, "values": {"refractive_index_at_long_wavelengths": 2.2, "electronic_permittivity": 5.13, "refractive_index_at_589_nm": 2.11, "refractive_index_at_589_nm_by_polarisation": {"at 43° from c": 2.61, "at 43° from b": 1.85, "at 37° from a": 1.86}, "birefringence_at_long_wavelengths": 1.141, "birefringence_at_589_nm": 0.76, "abbe_number": null, "onset_of_direct_absorption_at_1_per_μm_eV": 1.8, "onset_above_band_gap_eV": 0.0, "onset_of_direct_absorption_at_10_per_μm_eV": 1.84, "direct_absorption_at_589_nm_per_μm": 29, "efficiency_of_an_ideal_solar_cell_0.5_μm_thick_by_direct_absorption_percent": 26.8}, "ground_state": {"method": "r²SCAN+U", "program": "dft", "energy_above_hull_meV_per_atom": 0, "magnetic_order": "antiferromagnetic"}, "notes_on_the_results": {"notes": ["Every transition is moved up by 0.23 eV, which makes the least direct gap 1.80 eV, as in HSE06. That is also its band gap.", "The transition across r²SCAN+U's least direct gap is weak: its Kane energy 2|p|²/m is 0.44 eV, as a mean over polarisations. The first transition at that point whose mean Kane energy is 1 eV or more lies 0.04 eV higher. But absorption is strong just above that gap, so the transition across the least direct gap doesn't describe the edge.", "Some polarisation reaches 1 per μm at 1.80 eV, and each has done so by 3.74 eV. But they don't all reach it at once until 4.07 eV.", "Up to 9 eV, the mean ε₂, smoothed, has peaks of 10 at 2.0 eV, 4.1 at 5.5 eV and 2.3 at 6.8 eV.", "Light of 589 nm lies above the direct gap, so the index there is the real part of a complex one, which we haven't tested and which can change fast with the wavelength. The mean index doesn't rise from 656 nm to 486, where it is 3.11 and 1.61, so it has no Abbe number.", "The mean indices, the absorption, its onsets and the efficiency are from n and k averaged over the three principal polarisations, whose permittivities are the eigenvalues of the complex tensor. The electronic permittivity is the mean of those eigenvalues in the static limit, and so needn't be the mean index squared. At 589 nm the three polarisations have indices of 1.85, 1.86 and 2.61, and coefficients 4πk/λ of 0.19, 0.06 and 87 per μm. The onsets that are given for single polarisations are for linear ones, which needn't be these. Where the polarisations differ much, a real film or powder can be far from their mean, depending on its grains' size and orientation. Strong transitions at lower photon energies push at least one polarisation's ε₁ near or below zero there. Local fields and those transitions' lifetimes would move and weaken that resonance, so the values at this wavelength are only rough.", "Sunlight (AM1.5G) offers 19.6 mA/cm² above the band gap of 1.80 eV, of which a film 500 nm thick on a mirror, with no reflection at its front, absorbs 19.4. With only the radiative loss of a perfect absorber with that gap, a film's efficiency would be 26.8%.", "HSE06 can hold up moments and open a false gap in a compound of a 4d or 5d metal that is really a metal, as many ruthenates and molybdates are."]}, "run_times": {"this_property": ["HSE06 single point with band energies (28 atoms, 3×3×3 k-mesh, bands at 8 k-points, spin-polarised): 55 s on 16 vCPUs (AMD EPYC).", "PBEsol+U single point, 2 runs (28 atoms, 8 k-points, spin-polarised): 6 to 12 s each on 4 vCPUs.", "PBEsol+U search for the lowest filling of the orbitals (28 atoms, 8 k-points, spin-polarised, light settings): 18 s on 4 vCPUs (AMD EPYC).", "HSE06 single point with band energies (28 atoms, 3×3×3 k-mesh, bands at 8 k-points, spin-polarised): 6.8 min on 16 vCPUs (AMD EPYC).", "r²SCAN+U single point with independent-particle optics, 2 runs (28 atoms, 120 k-points, spin-polarised): 53 s (1 k-point for the optics, 59 empty bands) and 55 min (99 empty bands) on 16 vCPUs (AMD EPYC).", "Together these used 17 vCPU-hours."]}}